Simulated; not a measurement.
{"formula": "PdZr2S4", "space_group": "Cm", "property": "band gap under pressure", "method": {"name": "r²SCAN, from cells of slightly less and more volume with the shape and atoms relaxed, at 0 K", "program": "dft", "known_error": "In our tests of r²SCAN on nine mostly stiff crystals without moments, the gap's dE/d ln V was on average 1.0 eV from the measured one and its dE/dP 7 meV per GPa, though a soft crystal's error per GPa can be many times that."}, "structure": {"cell": {"a": 13.867, "b": 3.749, "c": 6.446, "beta": 117.38}, "sites": [["Pd", "2a", 0, 0, 0], ["Zr", "2a", 0.1886, 0, 0.5173], ["Zr", "2a", 0.6691, 0, 0.0126], ["S", "2a", 0.0626, 0, 0.7158], ["S", "2a", 0.2952, 0, 0.2902], ["S", "2a", 0.5651, 0, 0.2605], ["S", "2a", 0.7988, 0, 0.8093]], "relaxed_in": "r²SCAN", "starting_structure": "a guess, made by putting other elements into another crystal's structure, and relaxing or resizing it with learned potentials"}, "values": {"gap_slope_with_pressure_meV_per_GPa": -27.9, "gap_slope_with_log_volume_eV": 1.75, "least_direct_gap_slope_with_log_volume_eV": 1.77, "hydrostatic_bulk_modulus_GPa": 62.6}, "ground_state": {"method": "r²SCAN", "program": "dft", "energy_above_hull_meV_per_atom": 15, "band_gap_eV": 0.64, "magnetic_order": "none"}, "notes_on_the_results": {"notes": ["With 2% less and more volume (steps of 0.02 in ln V), and the shape and atoms relaxed, the pressure changes by +1.33 and −1.17 GPa, which is a bulk modulus of 62.6 GPa. Each 1% of volume changes a by 0.47%, b by 0.21% and c by 0.26%, and the angles too.", "The r²SCAN gap changes by −35 meV when squeezed and by +35 meV when stretched, so dE/d ln V is 1.75 eV and dE/dP is −27.9 meV per GPa.", "The least direct gap changes by −36 meV when squeezed and by +35 meV when stretched, so its dE/d ln V is 1.77 eV and its dE/dP is −28.2 meV per GPa.", "The remaining notes are on the crystal's structure and ground state.", "At its size, the gap in r²SCAN is typically 20 to 40% too narrow, by our tests, and can be under half the real one."]}, "run_times": {"this_property": ["r²SCAN relaxation in a fixed cell, 7 runs (7 atoms, 240 k-points): from 9 s to 56 s (both of those: 6 steps) on 16 vCPUs, summing to 2.9 min.", "r²SCAN single point with band energies, 3 runs (7 atoms, 160 k-points, bands at 76 k-points): 14 to 34 s each on 4 vCPUs (Intel Xeon), summing to 73 s.", "Together these used 51 vCPU-minutes."]}}